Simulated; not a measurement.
{"formula": "Sr6Pd3Pt", "space_group": "P2_1/m", "property": "plasma frequency and Fermi velocity", "method": {"name": "r²SCAN", "program": "The DFT code and BoltzTraP2 26.3.1", "known_error": "In our tests on 28 metals, its plasma frequencies missed the measured ones by 13% in the median and were mostly too high, most of all in the magnets Fe and FeSn, at 1.7 and 2.6 times the measured."}, "notes": ["BoltzTraP2 interpolated the bands from 656 irreducible k-points. The sums over the Fermi surface are at 300 K, without spin–orbit coupling. The plasma frequency is Drude's, unscreened. All electrons are taken to have one mean free path λ, which isn't calculated. Correlations that make electrons heavier are left out."], "structure": {"cell": {"a": 11.103, "b": 4.283, "c": 14.756, "beta": 110.23}, "sites": [["Sr", "2e", -0.0057, 0.25, 0.3846], ["Sr", "2e", 0.0636, 0.25, 0.908], ["Sr", "2e", 0.3787, 0.25, 0.5939], ["Sr", "2e", 0.6467, 0.25, 0.1781], ["Sr", "2e", 0.6584, 0.25, 0.8982], ["Sr", "2e", 0.7387, 0.25, 0.6792], ["Pd", "2e", 0.1583, 0.25, 0.1518], ["Pd", "2e", 0.4126, 0.25, 0.9742], ["Pd", "2e", 0.8209, 0.25, 0.5034], ["Pt", "2e", 0.4279, 0.25, 0.2663]], "relaxed_in": "r²SCAN", "starting_structure": "a calculated one from the Alexandria database"}, "values": {"plasma_frequency_eV": 1.92, "rms_fermi_velocity_1e5_m_per_s": 3.39, "resistivity_times_mean_free_path_1e-16_ohm_m2": 48.3, "lowest_plasma_frequency_eV": 1.42, "highest_plasma_frequency_eV": 2.32, "resistivity_times_mean_free_path_along_best_axis_1e-16_ohm_m2": 36.0, "resistivity_times_mean_free_path_along_worst_axis_1e-16_ohm_m2": 78.4}, "ground_state": {"method": "r²SCAN", "program": "dft", "energy_above_hull_meV_per_atom": 70, "magnetic_order": "none"}, "notes_on_the_results": {"notes": ["The plasma frequency is 2.32 eV along b, 1.92 at 13° from the normal to the bc plane and 1.42 at 13° from c, with a root mean square of 1.92. On their own k-mesh, these sums have 0.41 states per eV and atom at the Fermi level.", "The resistivity times λ is 36.0 × 10⁻¹⁶ Ω m² along b, 46.2 at 13° from the normal to the bc plane and 78.4 at 13° from c, with a harmonic mean of 48.3."]}, "run_times": {"this_property": ["r²SCAN single point with band energies, 7 runs (20 atoms, 72 k-points): from 13 s (bands at 44 k-points) to 4.0 min (bands at 320 k-points) on 16 vCPUs, summing to 13 min.", "BoltzTraP2, band interpolation and Boltzmann transport, 4 runs (20 atoms, 8 bands): from 2 s (44 irreducible k-points) to 5 s (656 irreducible k-points) on 4 vCPUs (AMD EPYC), summing to 13 s.", "Together these used 3.6 vCPU-hours."]}}